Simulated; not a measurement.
{"formula": "SbAs3Se6", "space_group": "P2_1/m", "property": "point defect", "of": {"defect": "interstitial As"}, "method": {"name": "HSE06 supercell at one k-point, with the atoms held where r²SCAN+rVV10 left them after a search in PBEsol, and corrected for its size", "program": "VASP 6.6.1, with our DFT code for the band gap and the permittivities, and pydefect 0.10.1 for the correction", "known_error": "This sort of defect wasn't checked systematically, but donors' levels deeper than 0.1 eV were 0.3 eV from measured ones on average, and anion vacancies' 0.5 eV."}, "notes": ["Charges from +3 to +1 were calculated, in a supercell of 60 atoms whose images lie 11.4 Å apart. There, at one mean-value k-point, away from Γ, VASP relaxed twelve defect structures with PBEsol, and then, with r²SCAN+rVV10, the best at each charge that the defect held. A relaxation stops, often at its first step in the second functional, once it is predicted to gain under 4 meV more in the first or 8 meV in the second, and that gain is counted. One that runs out of steps may have up to 50 meV left. The size correction (after Kumagai and Oba) uses a static permittivity of 16 to 118 by axis.", "Each charge's spin was chosen in PBEsol, at a k-point that splits degenerate levels, so a higher one may be the true one. Only its likeliest places were calculated, so a lower one may have been missed. Only the nearest neighbours are listed, so longer bonds may be left out.", "The remaining notes are on the crystal's structure and ground state.", "Without spin–orbit coupling, a narrow gap in r²SCAN+rVV10 of a compound of Sb, Te, Hg or Tl can be too wide as well as too narrow."], "caution": "Some of these results are doubtful; see the notes after them.", "structure": {"cell": {"a": 11.642, "b": 3.809, "c": 12.126, "beta": 107.32}, "sites": [["Sb", "2e", 0.1679, 0.25, 0.4781], ["As", "2e", 0.3645, 0.25, 0.947], ["As", "2e", 0.5882, 0.25, 0.6299], ["As", "2e", 0.9143, 0.25, 0.1488], ["Se", "2e", 0.14, 0.25, 0.9928], ["Se", "2e", 0.2532, 0.25, 0.2959], ["Se", "2e", 0.5602, 0.25, 0.8944], ["Se", "2e", 0.6041, 0.25, 0.437], ["Se", "2e", 0.7385, 0.25, 0.2149], ["Se", "2e", 0.984, 0.25, 0.6312]], "relaxed_in": "r²SCAN+rVV10", "starting_structure": "a calculated one from the Alexandria database"}, "values": {"host_band_gap_eV": 0.94, "stable_charges": [3, 2, 1, 0], "further_charges_may_be_stable": true, "transition_levels": [{"charges": "+3/+2", "above_valence_band_eV": 0.79, "below_conduction_band_eV": 0.15}, {"charges": "+2/+1", "above_valence_band_eV": 0.85, "below_conduction_band_eV": 0.09}, {"charges": "+1/0", "above_valence_band_eV": 0.94, "below_conduction_band_eV": 0.0, "kind": "shallow donor"}]}, "ground_state": {"method": "r²SCAN+rVV10", "program": "our DFT code", "energy_above_hull_meV_per_atom": 27, "magnetic_order": "none"}, "notes_on_the_results": {"notes": ["VASP then ran HSE06 on three of the defect's structures and on the perfect cell, with the atoms held. Those are the states that were stable in r²SCAN or might become so, and the hybrid hasn't tested any other charge. The valence-band top is the perfect cell's highest level, moved by r²SCAN's step from its k-point to the true top, and the gap of 0.9 eV is HSE06's by our DFT code. These values leave out spin–orbit coupling, which narrows the ground state's gap by 0.02 eV.", "As the Fermi level rises through the gap, the defect's charge goes from +3 to +2, then +1, then 0. (+3/+2) lies 0.79 eV above the valence-band top and 0.15 eV below the conduction-band bottom. (+2/+1) lies 0.85 eV above the valence-band top and 0.09 eV below the conduction-band bottom. (+1/0) is shallow: no supercell had that charge, and a hydrogen-like model with a calculated band mass of 0.27 free-electron masses binds it by under 0.01 eV. No negative state was found to be stable in the gap.", "Counting from the valence-band top, the study from r²SCAN+rVV10's energies, in the same gap, has (+3/+2) at 0.69 eV; (+2/+1) at 0.80 eV; (+1/0) shallow, under 0.01 eV from the conduction-band bottom by a hydrogen-like model.", "At a charge of +3, it has 3 Se at 2.42 to 2.49 Å. At a charge of +2, with one unpaired electron and 48% of the atoms' spin on one Se and one As, it has 3 Se at 2.41 to 2.91 Å and 1 As at 2.70 Å. At a charge of +1, it has 4 Se at 2.46 to 2.87 Å.", "No run was made at a charge of 0, so a deeper state there isn't ruled out. No run was made at a negative charge, since the search stops where PBEsol shows no level of the defect's own for more electrons, so such a state isn't ruled out. The search stops at a charge of +3, though the defect has more electrons to lose. So a level may be missing where the Fermi level is low.", "A shallow level's depth isn't the hybrid's own, since the model takes its mass and permittivity from the study in r²SCAN. The charge +2 is stable by only 0.03 eV, which is within this method's error, so it may not be stable at all."]}, "run_times": {"this_property": ["Our DFT code, r²SCAN single point (20 atoms, 18 k-points): 13 s on 4 vCPUs (AMD EPYC).", "Our DFT code, r²SCAN single point (20 atoms, 72 k-points): 13 s on 16 vCPUs (AMD EPYC).", "Our DFT code, r²SCAN single point with band energies, 3 runs (20 atoms, 48 k-points): from 11 s (bands at 24 k-points) to 31 s (bands at 92 k-points) on 16 vCPUs (AMD EPYC), summing to 55 s.", "Our DFT code, r²SCAN single point with band energies (20 atoms, 42 k-points, bands at 4 k-points): 30 s on 4 vCPUs (AMD EPYC).", "Our DFT code, HSE06 single point with band energies (20 atoms, 36 k-points, bands at 5 k-points): 81 min on 32 vCPUs (AMD EPYC).", "Our DFT code, r²SCAN DFPT Γ-point phonons, permittivity and Born charges with their ground state (20 atoms, 72 k-points, further k-points of its own for the field's response): 9.3 min on 16 vCPUs (AMD EPYC).", "Our DFT code, r²SCAN DFPT Γ-point phonons with their ground state (20 atoms, 320 k-points): 11 min on 16 vCPUs (AMD EPYC).", "pydefect, finite-size charge corrections, 18 runs: 2 to 3 s each on 4 vCPUs, summing to 39 s.", "Its runs, timed or not, include those on the perfect crystal, and the semilocal search for the defect's structures."]}}